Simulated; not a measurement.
{"formula": "Ni5GeS2", "space_group": "I4/mmm", "property": "magnetic moments under pressure", "method": {"name": "r²SCAN+rVV10, from cells of slightly less and more volume with the shape and atoms relaxed, at 0 K", "program": "dft", "known_error": "In our tests of r²SCAN on three strongly magnetic metals, the net moment's fall with pressure was within 12% of the measured one in two of them, but three times too small in YFe₂, and in 29 crystals whose d ln m/d ln V was 1 or more, another meta-GGA found no magnetic order in half, and typically differed by a factor of two in the rest."}, "notes": ["Its molecules, chains or layers are only weakly bound to one another, so the modulus, and any slope per GPa, is rough."], "caution": "The crystal's structure or ground state is in some doubt; see the notes after the results.", "values": {"log_moment_slope_with_log_volume": 1.8, "hydrostatic_bulk_modulus_GPa": 58.7}, "structure": {"cell": {"a": 3.536, "c": 17.127}, "sites": [["Ni", "2a", 0, 0, 0], ["Ni", "8g", 0, 0.5, 0.1032], ["Ge", "2b", 0, 0, 0.5], ["S", "4e", 0, 0, 0.1785]], "relaxed_in": "r²SCAN+rVV10", "starting_structure": "a guess, made by putting other elements into another crystal's structure, and relaxing or resizing it with learned potentials"}, "ground_state": {"method": "r²SCAN+rVV10", "program": "dft", "energy_above_hull_meV_per_atom": 3, "magnetic_order": "antiferromagnetic", "kind_of_order_is_decided_in_this_method": false}, "notes_on_the_results": {"notes": ["With 2% less and more volume (steps of 0.02 in ln V), and the shape and atoms relaxed, in the same magnetic order, the pressure changes by +1.32 and −1.02 GPa, which is a bulk modulus of 58.7 GPa. Each 1% of volume changes a by 0.14% and c by 0.72%.", "The integral of the spin density's size, which is 0.18 μB per atom, changes by −4.04% when squeezed and by +3.17% when stretched, so d ln m/d ln V is 1.80.", "The remaining notes are on the crystal's structure and ground state.", "The magnetic order is undecided, since the lowest states are too close to rank with confidence. DFT often gives a metal weak moments that the real one lacks, so this one's may not be real."]}, "run_times": {"this_property": ["r²SCAN+rVV10 relaxation in a fixed cell, 5 runs (8 atoms, 800 k-points, spin-polarised): from 14 s (1 step) to 35 s (4 steps) on 16 vCPUs (AMD EPYC), summing to 2.0 min."]}}